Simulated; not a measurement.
{"formula": "Zr6CuZn", "space_group": "Pm-3", "property": "magnetic ground state among collinear orders", "method": {"name": "r²SCAN", "program": "dft", "known_error": "On metals with no moment on V to Ni or in an f shell in our tests, it told rightly whether a magnet has a net moment or is an antiferromagnet in 4 of 7, gave moments to 7 of 18 that have no magnetic order, and made weak magnets' moments several times too large. Its competing phases and elements may have used any of our builds. Put on one zero, their energies agreed within 0.13 meV per atom in nine of ten, but about one magnetic run in fifty ended in another state."}, "notes": ["The moments are spins alone, and a site's is that within a sphere whose radius is about 0.4 of its atom's shortest bond.", "This is the lowest state found from seven collinear starts."], "caution": "Some of these results are doubtful; see the notes after them.", "structure": {"cell": {"a": 5.459}, "sites": [["Zr", "6f", 0.2481, 0, 0.5], ["Cu", "1a", 0, 0, 0], ["Zn", "1b", 0.5, 0.5, 0.5]], "relaxed_in": "r²SCAN", "starting_structure": "a calculated one from the Alexandria database"}, "values": {"magnetic_order": "ferromagnetic", "kind_of_order_is_decided_in_this_method": false, "net_moment_μB_per_formula_unit": 0.61, "magnetisation_T": 0.044, "site_moments_μB": {"Zr": 0.05}, "spin_polarisation_at_fermi_level_percent": -1}, "ground_state": {"method": "r²SCAN", "program": "dft", "energy_above_hull_meV_per_atom": 77}, "notes_on_the_results": {"notes": ["Its moments are too faint for the states to be ranked, so the kind of order isn't decided.", "The polarisation is averaged over about 0.1 eV, and is negative since it favours the minority spin.", "DFT often gives a metal weak moments that the real one lacks, so this one's may not be real."]}}